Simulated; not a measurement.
{"material": "amorphous Al₁O₁.₀₉N₀.₂₇ on 4H-SiC", "family": "amorphous insulators on GaN and silicon carbide", "design": {"channel": "4H-SiC", "host": "Al", "guest": "Al", "share": 0.4, "nitrogen": 0.2}, "what": "one periodic stack of amorphous Al₁O₁.₀₉N₀.₂₇ and 4H-SiC(0001), with two interfaces", "formula": "Al50C120H24N16O63Si120", "method": "Quenched from the melt with the learned potential PET-MAD, and partly relaxed in r²SCAN with the channel's inner planes held. The barriers use this stack's line-up, HSE06 edges for the channel, and dielectric-dependent PBE0 edges for the vibrating glass. The channel is two mirrored halves, whose backs are capped with hydrogen and face each other across a gap.", "check_against_measurements": {"summary": "Barriers for holes were compared with 18 photoemission values from three groups, mostly of simple oxides on GaN. A change of insulator within one group's values was 0.63 eV off, against 1.03 eV for predicting no change, but among the metal oxides alone it was hardly better than predicting no change. Barriers for electrons failed the same check (1.6 eV off, no better than no change), and oxynitrides, the interface's own dipole and the other properties are unchecked.", "properties": {"barrier for holes": {"bar": "missed, with an error in a change of 0.63 eV, where 0.5 was allowed and predicting no change gives 1.03", "least_change_taken_as_resolved": "0.65 eV"}}, "failed": {"barrier for electrons": "an error in a change of 1.63 eV, against a bar of 0.50 and 1.60 for predicting no change"}}, "known_limit": "Against 12 measured cases on GaN and SiC, ten of this method's conduction edges were within about 0.8 eV, as often high as low. MgO's was about 3 eV too low, and that of an oxide of Al and Ti 1.5 eV too high. So a change in the barrier for electrons between insulators was no better than predicting none.", "caveats": ["By our own rule, a cell is partly crystallised if its cations' strongest Bragg peak is over half a perfect crystal's. Glassy ones have 0.15 to 0.4 of it, and some lie between.", "The hybrid's gaps of these glasses can miss those of real films by about 2 eV either way. Silica's is 9.9 eV against a measured 8.9 (Afanas'ev and Stesmans, 2000), and MgO's barriers on GaN are 2.3 eV for holes and 0.1 for electrons, against a measured 1.2 and 2.8 (Supardan and colleagues, 2019)."], "against_photoemission": "This very pair wasn't compared. In the check's Al₂O₃ on 4H-SiC, the insulator's conduction edge over the channel's valence edge is 0.82 eV below one group's measured value, and the barrier for holes is 0.71 eV above one group's measured value. Nitrogen moves the valence edge, and this design may miss by another amount.", "quench_ps": 13.8, "partly_crystallised": false, "strongest_bragg_peak_of_the_cations": 0.239, "barriers_ev": {"electrons": 0.129, "holes": 2.659}, "r2scan_gap_at_one_k_point_ev": 2.826, "largest_force_left_ev_angstrom": 0.049, "structure_from_learned_potential": {"lattice_angstrom": [[9.228, 5.328, 0.0], [-9.228, 5.328, 0.0], [0.0, 0.0, 45.077]], "sites_fractional": [["Si", 0.0059, 0.5074, 0.6075], ["Si", 0.167, 0.8358, 0.6077], ["Si", 0.0037, 0.007, 0.6098], ["Si", 0.1689, 0.3422, 0.6079], ["Si", 0.3382, 0.6733, 0.6084], ["Si", 0.3361, 0.1644, 0.6073], ["Si", 0.4987, 0.4962, 0.6075], ["Si", 0.6669, 0.8326, 0.6101], ["Si", 0.5035, 0.0019, 0.6074], ["Si", 0.6664, 0.3334, 0.6067], ["Si", 0.834, 0.6714, 0.6085], ["Si", 0.8355, 0.1776, 0.6087], ["C", 0.1701, 0.6718, 0.5936], ["C", 0.3342, 0.9998, 0.5935], ["C", 0.1698, 0.171, 0.5954], ["C", 0.3372, 0.5051, 0.5941], ["C", 0.5039, 0.8364, 0.5942], ["C", 0.4988, 0.3321, 0.5934], ["C", 0.6656, 0.6657, 0.5943], ["C", 0.8357, 0.0052, 0.5965], ["C", 0.6673, 0.1683, 0.5931], ["C", 0.8362, 0.5038, 0.5947], ["C", 0.0012, 0.839, 0.5949], ["C", 0.0023, 0.3399, 0.5934], ["Si", 0.1673, 0.6675, 0.552], ["Si", 0.3334, 0.9997, 0.5518], ["Si", 0.1668, 0.1671, 0.5526], ["Si", 0.3343, 0.5013, 0.5522], ["Si", 0.5008, 0.8336, 0.5524], ["Si", 0.4995, 0.333, 0.5517], ["Si", 0.6661, 0.6665, 0.5525], ["Si", 0.8337, 0.0008, 0.5532], ["Si", 0.6668, 0.1666, 0.5518], ["Si", 0.8341, 0.5007, 0.5523], ["Si", 0.9999, 0.8346, 0.5525], ["Si", 0.0001, 0.3346, 0.552], ["C", 0.1667, 0.5, 0.5382], ["C", 0.3333, 0.8333, 0.5382], ["C", 0.1667, 1.0, 0.5382], ["C", 0.3333, 0.3333, 0.5382], ["C", 0.5, 0.6667, 0.5382], ["C", 0.5, 0.1667, 0.5382], ["C", 0.6667, 0.5, 0.5382], ["C", 0.8333, 0.8333, 0.5382], ["C", 0.6667, 1.0, 0.5382], ["C", 0.8333, 0.3333, 0.5382], ["C", 0.0, 0.6667, 0.5382], ["C", 0.0, 0.1667, 0.5382], ["Si", 0.1667, 0.5, 0.4962], ["Si", 0.3333, 0.8333, 0.4962], ["Si", 0.1667, 1.0, 0.4962], ["Si", 0.3333, 0.3333, 0.4962], ["Si", 0.5, 0.6667, 0.4962], ["Si", 0.5, 0.1667, 0.4962], ["Si", 0.6667, 0.5, 0.4962], ["Si", 0.8333, 0.8333, 0.4962], ["Si", 0.6667, 1.0, 0.4962], ["Si", 0.8333, 0.3333, 0.4962], ["Si", 0.0, 0.6667, 0.4962], ["Si", 0.0, 0.1667, 0.4962], ["C", 0.1667, 0.6667, 0.4822], ["C", 0.3333, 0.0, 0.4822], ["C", 0.1667, 0.1667, 0.4822], ["C", 0.3333, 0.5, 0.4822], ["C", 0.5, 0.8333, 0.4822], ["C", 0.5, 0.3333, 0.4822], ["C", 0.6667, 0.6667, 0.4822], ["C", 0.8333, 0.0, 0.4822], ["C", 0.6667, 0.1667, 0.4822], ["C", 0.8333, 0.5, 0.4822], ["C", 0.0, 0.8333, 0.4822], ["C", 0.0, 0.3333, 0.4822], ["Si", 0.1667, 0.6667, 0.4404], ["Si", 0.3333, 0.0, 0.4404], ["Si", 0.1667, 0.1667, 0.4404], ["Si", 0.3333, 0.5, 0.4404], ["Si", 0.5, 0.8333, 0.4404], ["Si", 0.5, 0.3333, 0.4404], ["Si", 0.6667, 0.6667, 0.4404], ["Si", 0.8333, 0.0, 0.4404], ["Si", 0.6667, 0.1667, 0.4404], ["Si", 0.8333, 0.5, 0.4404], ["Si", 0.0, 0.8333, 0.4404], ["Si", 0.0, 0.3333, 0.4404], ["C", 1.0, 0.5, 0.4265], ["C", 0.1667, 0.8333, 0.4265], ["C", 0.0, 0.0, 0.4265], ["C", 0.1667, 0.3333, 0.4265], ["C", 0.3333, 0.6667, 0.4265], ["C", 0.3333, 0.1667, 0.4265], ["C", 0.5, 0.5, 0.4265], ["C", 0.6667, 0.8333, 0.4265], ["C", 0.5, 1.0, 0.4265], ["C", 0.6667, 0.3333, 0.4265], ["C", 0.8333, 0.6667, 0.4265], ["C", 0.8333, 0.1667, 0.4265], ["Si", 1.0, 0.5, 0.3845], ["Si", 0.1667, 0.8333, 0.3845], ["Si", 0.0, 0.0, 0.3845], ["Si", 0.1667, 0.3333, 0.3845], ["Si", 0.3333, 0.6667, 0.3845], ["Si", 0.3333, 0.1667, 0.3845], ["Si", 0.5, 0.5, 0.3845], ["Si", 0.6667, 0.8333, 0.3845], ["Si", 0.5, 1.0, 0.3845], ["Si", 0.6667, 0.3333, 0.3845], ["Si", 0.8333, 0.6667, 0.3845], ["Si", 0.8333, 0.1667, 0.3845], ["C", 0.1667, 0.6667, 0.3705], ["C", 0.3333, 0.0, 0.3705], ["C", 0.1667, 0.1667, 0.3705], ["C", 0.3333, 0.5, 0.3705], ["C", 0.5, 0.8333, 0.3705], ["C", 0.5, 0.3333, 0.3705], ["C", 0.6667, 0.6667, 0.3705], ["C", 0.8333, 0.0, 0.3705], ["C", 0.6667, 0.1667, 0.3705], ["C", 0.8333, 0.5, 0.3705], ["C", 0.0, 0.8333, 0.3705], ["C", 0.0, 0.3333, 0.3705], ["H", 0.1667, 0.6667, 0.3468], ["H", 0.3333, 0.0, 0.3468], ["H", 0.1667, 0.1667, 0.3468], ["H", 0.3333, 0.5, 0.3468], ["H", 0.5, 0.8333, 0.3468], ["H", 0.5, 0.3333, 0.3468], ["H", 0.6667, 0.6667, 0.3468], ["H", 0.8333, 0.0, 0.3468], ["H", 0.6667, 0.1667, 0.3468], ["H", 0.8333, 0.5, 0.3468], ["H", 0.0, 0.8333, 0.3468], ["H", 0.0, 0.3333, 0.3468], ["Si", 0.9953, 0.4973, 0.9981], ["Si", 0.1629, 0.8351, 0.9983], ["Si", 0.0025, 0.006, 0.0041], ["Si", 0.1654, 0.3353, 0.0007], ["Si", 0.3315, 0.6681, 0.9993], ["Si", 0.3297, 0.1653, 0.0004], ["Si", 0.4963, 0.4998, 0.9985], ["Si", 0.6664, 0.8352, 0.999], ["Si", 0.496, 0.9974, 0.9994], ["Si", 0.6626, 0.3331, 0.9999], ["Si", 0.8337, 0.677, 0.998], ["Si", 0.8326, 0.1664, 0.0007], ["C", 0.163, 0.6676, 0.012], ["C", 0.3298, 0.9983, 0.0134], ["C", 0.169, 0.1727, 0.0155], ["C", 0.3314, 0.5018, 0.0137], ["C", 0.4987, 0.8333, 0.0135], ["C", 0.4981, 0.3337, 0.0139], ["C", 0.664, 0.6669, 0.0128], ["C", 0.8314, 0.0002, 0.015], ["C", 0.6644, 0.1668, 0.0131], ["C", 0.8308, 0.5035, 0.0117], ["C", 0.0007, 0.8362, 0.0145], ["C", 0.999, 0.3349, 0.0142], ["Si", 0.166, 0.667, 0.055], ["Si", 0.3324, 0.9992, 0.0555], ["Si", 0.1677, 0.1684, 0.0567], ["Si", 0.3332, 0.5004, 0.0556], ["Si", 0.4998, 0.833, 0.0555], ["Si", 0.4999, 0.3337, 0.0557], ["Si", 0.6662, 0.6666, 0.0551], ["Si", 0.8323, 0.9996, 0.0563], ["Si", 0.666, 0.1667, 0.0555], ["Si", 0.8328, 0.5009, 0.0549], ["Si", 0.0002, 0.8331, 0.0561], ["Si", 0.0002, 0.334, 0.0559], ["C", 0.1667, 0.5, 0.0697], ["C", 0.3333, 0.8333, 0.0697], ["C", 0.1667, 1.0, 0.0697], ["C", 0.3333, 0.3333, 0.0697], ["C", 0.5, 0.6667, 0.0697], ["C", 0.5, 0.1667, 0.0697], ["C", 0.6667, 0.5, 0.0697], ["C", 0.8333, 0.8333, 0.0697], ["C", 0.6667, 1.0, 0.0697], ["C", 0.8333, 0.3333, 0.0697], ["C", 0.0, 0.6667, 0.0697], ["C", 0.0, 0.1667, 0.0697], ["Si", 0.1667, 0.5, 0.1117], ["Si", 0.3333, 0.8333, 0.1117], ["Si", 0.1667, 1.0, 0.1117], ["Si", 0.3333, 0.3333, 0.1117], ["Si", 0.5, 0.6667, 0.1117], ["Si", 0.5, 0.1667, 0.1117], ["Si", 0.6667, 0.5, 0.1117], ["Si", 0.8333, 0.8333, 0.1117], ["Si", 0.6667, 1.0, 0.1117], ["Si", 0.8333, 0.3333, 0.1117], ["Si", 0.0, 0.6667, 0.1117], ["Si", 0.0, 0.1667, 0.1117], ["C", 0.1667, 0.6667, 0.1257], ["C", 0.3333, 0.0, 0.1257], ["C", 0.1667, 0.1667, 0.1257], ["C", 0.3333, 0.5, 0.1257], ["C", 0.5, 0.8333, 0.1257], ["C", 0.5, 0.3333, 0.1257], ["C", 0.6667, 0.6667, 0.1257], ["C", 0.8333, 0.0, 0.1257], ["C", 0.6667, 0.1667, 0.1257], ["C", 0.8333, 0.5, 0.1257], ["C", 0.0, 0.8333, 0.1257], ["C", 0.0, 0.3333, 0.1257], ["Si", 0.1667, 0.6667, 0.1676], ["Si", 0.3333, 0.0, 0.1676], ["Si", 0.1667, 0.1667, 0.1676], ["Si", 0.3333, 0.5, 0.1676], ["Si", 0.5, 0.8333, 0.1676], ["Si", 0.5, 0.3333, 0.1676], ["Si", 0.6667, 0.6667, 0.1676], ["Si", 0.8333, 0.0, 0.1676], ["Si", 0.6667, 0.1667, 0.1676], ["Si", 0.8333, 0.5, 0.1676], ["Si", 0.0, 0.8333, 0.1676], ["Si", 0.0, 0.3333, 0.1676], ["C", 1.0, 0.5, 0.1814], ["C", 0.1667, 0.8333, 0.1814], ["C", 0.0, 0.0, 0.1814], ["C", 0.1667, 0.3333, 0.1814], ["C", 0.3333, 0.6667, 0.1814], ["C", 0.3333, 0.1667, 0.1814], ["C", 0.5, 0.5, 0.1814], ["C", 0.6667, 0.8333, 0.1814], ["C", 0.5, 1.0, 0.1814], ["C", 0.6667, 0.3333, 0.1814], ["C", 0.8333, 0.6667, 0.1814], ["C", 0.8333, 0.1667, 0.1814], ["Si", 1.0, 0.5, 0.2234], ["Si", 0.1667, 0.8333, 0.2234], ["Si", 0.0, 0.0, 0.2234], ["Si", 0.1667, 0.3333, 0.2234], ["Si", 0.3333, 0.6667, 0.2234], ["Si", 0.3333, 0.1667, 0.2234], ["Si", 0.5, 0.5, 0.2234], ["Si", 0.6667, 0.8333, 0.2234], ["Si", 0.5, 1.0, 0.2234], ["Si", 0.6667, 0.3333, 0.2234], ["Si", 0.8333, 0.6667, 0.2234], ["Si", 0.8333, 0.1667, 0.2234], ["C", 0.1667, 0.6667, 0.2374], ["C", 0.3333, 0.0, 0.2374], ["C", 0.1667, 0.1667, 0.2374], ["C", 0.3333, 0.5, 0.2374], ["C", 0.5, 0.8333, 0.2374], ["C", 0.5, 0.3333, 0.2374], ["C", 0.6667, 0.6667, 0.2374], ["C", 0.8333, 0.0, 0.2374], ["C", 0.6667, 0.1667, 0.2374], ["C", 0.8333, 0.5, 0.2374], ["C", 0.0, 0.8333, 0.2374], ["C", 0.0, 0.3333, 0.2374], ["H", 0.1667, 0.6667, 0.2612], ["H", 0.3333, 0.0, 0.2612], ["H", 0.1667, 0.1667, 0.2612], ["H", 0.3333, 0.5, 0.2612], ["H", 0.5, 0.8333, 0.2612], ["H", 0.5, 0.3333, 0.2612], ["H", 0.6667, 0.6667, 0.2612], ["H", 0.8333, 0.0, 0.2612], ["H", 0.6667, 0.1667, 0.2612], ["H", 0.8333, 0.5, 0.2612], ["H", 0.0, 0.8333, 0.2612], ["H", 0.0, 0.3333, 0.2612], ["N", 0.434, 0.121, 0.8011], ["O", 0.0824, 0.7937, 0.7479], ["Al", 0.5385, 0.0966, 0.7106], ["O", 0.9269, 0.6504, 0.797], ["Al", 0.982, 0.4464, 0.9248], ["Al", 0.7346, 0.863, 0.9272], ["N", 0.9222, 0.0033, 0.919], ["O", 0.8137, 0.5227, 0.7426], ["N", 0.3466, 0.9325, 0.7015], ["O", 0.8376, 0.4385, 0.6873], ["Al", 0.8551, 0.103, 0.7128], ["Al", 0.656, 0.9066, 0.68], ["N", 0.5538, 0.2641, 0.6963], ["Al", 0.3223, 0.8847, 0.8673], ["Al", 0.3581, 0.7587, 0.7086], ["O", 0.1606, 0.3331, 0.9623], ["Al", 0.1906, 0.1985, 0.7223], ["Al", 0.1636, 0.3123, 0.8318], ["O", 0.2488, 0.7972, 0.7939], ["Al", 0.3258, 0.504, 0.9472], ["Al", 0.1277, 0.0309, 0.8494], ["Al", 0.2391, 0.5151, 0.7398], ["Al", 0.3355, 0.9756, 0.6608], ["N", 0.1567, 0.8658, 0.846], ["N", 0.4739, 0.4809, 0.9605], ["Al", 0.9033, 0.7122, 0.7323], ["O", 0.7511, 0.7137, 0.7498], ["N", 0.6593, 0.8097, 0.6472], ["O", 0.1673, 0.3203, 0.7486], ["Al", 0.3765, 0.2317, 0.8242], ["Al", 0.1249, 0.2096, 0.6677], ["O", 0.0224, 0.0279, 0.968], ["O", 0.5154, 0.2856, 0.9119], ["Al", 0.159, 0.767, 0.9248], ["N", 0.1227, 0.6011, 0.9076], ["O", 0.1455, 0.8391, 0.9607], ["O", 0.3263, 0.6705, 0.6445], ["Al", 0.4613, 0.5044, 0.7855], ["Al", 0.0116, 0.2942, 0.7701], ["O", 0.3286, 0.8983, 0.9082], ["O", 0.004, 0.7805, 0.9123], ["Al", 0.2359, 0.5719, 0.8848], ["N", 0.834, 0.6775, 0.6466], ["Al", 0.1848, 0.52, 0.662], ["O", 0.8534, 0.7191, 0.9627], ["O", 0.3102, 0.1579, 0.862], ["O", 0.9852, 0.2826, 0.9139], ["O", 0.2169, 0.4754, 0.8506], ["O", 0.9254, 0.9062, 0.8331], ["O", 0.5755, 0.9163, 0.7782], ["O", 0.4035, 0.6376, 0.8004], ["O", 0.2937, 0.2785, 0.6892], ["O", 0.3022, 0.7091, 0.7467], ["O", 0.0256, 0.0287, 0.6482], ["Al", 0.589, 0.6664, 0.7262], ["Al", 0.9135, 0.0706, 0.8325], ["Al", 0.4535, 0.308, 0.669], ["O", 0.5059, 0.4769, 0.6454], ["Al", 0.9563, 0.8949, 0.6789], ["O", 0.6375, 0.3221, 0.9624], ["Al", 0.6375, 0.0208, 0.8802], ["O", 0.3532, 0.7338, 0.8616], ["Al", 0.9559, 0.753, 0.8329], ["O", 0.1867, 0.0812, 0.8112], ["O", 0.1039, 0.0063, 0.7055], ["O", 0.3462, 0.1497, 0.6451], ["O", 0.9602, 0.7375, 0.6953], ["O", 0.8191, 0.4535, 0.9118], ["Al", 0.7371, 0.5642, 0.7756], ["O", 0.9835, 0.4818, 0.9624], ["O", 0.4298, 0.5492, 0.7485], ["Al", 0.5386, 0.668, 0.8949], ["O", 0.5303, 0.6078, 0.8574], ["N", 0.5823, 0.8571, 0.9047], ["O", 0.8202, 0.6294, 0.8591], ["N", 0.1649, 0.3577, 0.6449], ["Al", 0.9906, 0.879, 0.944], ["Al", 0.6816, 0.0978, 0.7719], ["Al", 0.6552, 0.6438, 0.6609], ["O", 0.3368, 0.371, 0.8129], ["Al", 0.469, 0.3183, 0.9486], ["O", 0.6518, 0.3237, 0.6424], ["N", 0.0723, 0.1663, 0.8585], ["O", 0.4853, 0.9861, 0.9637], ["Al", 0.6763, 0.29, 0.9259], ["N", 0.5071, 0.0549, 0.8598], ["O", 0.6724, 0.845, 0.9632], ["Al", 0.2571, 0.9571, 0.8091], ["O", 0.077, 0.4882, 0.7666], ["O", 0.6429, 0.5701, 0.6988], ["O", 0.035, 0.2048, 0.7011], ["Al", 0.21, 0.9491, 0.7251], ["O", 0.5486, 0.3987, 0.7684], ["O", 0.4935, 0.9989, 0.6438], ["Al", 0.6986, 0.4353, 0.7103], ["N", 0.5726, 0.3373, 0.8434], ["Al", 0.9888, 0.1645, 0.9464], ["Al", 0.9295, 0.6023, 0.6669], ["Al", 0.0852, 0.6631, 0.7746], ["O", 0.7362, 0.196, 0.8049], ["O", 0.3294, 0.1652, 0.9643], ["O", 0.2937, 0.1252, 0.7441], ["Al", 0.7324, 0.2556, 0.6686], ["O", 0.8455, 0.1665, 0.965], ["O", 0.6405, 0.5909, 0.8054], ["O", 0.0282, 0.5343, 0.6454], ["O", 0.8005, 0.0738, 0.8621], ["Al", 0.4022, 0.7809, 0.7798], ["O", 0.7031, 0.6863, 0.9092], ["O", 0.3589, 0.5418, 0.9078], ["Al", 0.6405, 0.5322, 0.8424], ["O", 0.8326, 0.2063, 0.6438], ["N", 0.6958, 0.0932, 0.6942], ["O", 0.8534, 0.1561, 0.7515], ["Al", 0.9529, 0.1351, 0.8894], ["O", 0.6455, 0.122, 0.9136], ["O", 0.827, 0.9296, 0.6976], ["N", 0.5309, 0.7728, 0.7058], ["O", 0.3255, 0.6546, 0.9628], ["O", 0.5751, 0.1448, 0.7486], ["O", 0.0121, 0.2278, 0.8062], ["Al", 0.482, 0.2121, 0.8755], ["Al", 0.5931, 0.1804, 0.8258], ["Al", 0.836, 0.6314, 0.9], ["O", 0.1713, 0.8468, 0.6445], ["Al", 0.497, 0.9426, 0.9282], ["O", 0.2163, 0.5639, 0.7008], ["Al", 0.3892, 0.6209, 0.8383], ["Al", 0.4623, 0.2061, 0.7643]]}, "structure_after_r2scan": {"lattice_angstrom": [[9.228, 5.328, 0.0], [-9.228, 5.328, 0.0], [0.0, 0.0, 45.077]], "sites_fractional": [["Si", 0.0051, 0.5036, 0.6075], ["Si", 0.1666, 0.8333, 0.6077], ["Si", 0.0029, 0.0038, 0.6096], ["Si", 0.1673, 0.3371, 0.6081], ["Si", 0.3361, 0.6693, 0.6086], ["Si", 0.3345, 0.1609, 0.6071], ["Si", 0.4981, 0.4937, 0.6075], ["Si", 0.6654, 0.8289, 0.6103], ["Si", 0.5022, 0.9993, 0.6073], ["Si", 0.6638, 0.3298, 0.607], ["Si", 0.8342, 0.6698, 0.6089], ["Si", 0.8336, 0.1743, 0.6086], ["C", 0.1688, 0.669, 0.5937], ["C", 0.3335, 0.9972, 0.5933], ["C", 0.1689, 0.1677, 0.5952], ["C", 0.336, 0.5018, 0.5943], ["C", 0.5024, 0.8335, 0.5945], ["C", 0.4976, 0.3295, 0.5934], ["C", 0.6656, 0.6632, 0.5944], ["C", 0.8345, 0.0024, 0.5966], ["C", 0.6658, 0.166, 0.5931], ["C", 0.8346, 0.5007, 0.5954], ["C", 0.0006, 0.8363, 0.5949], ["C", 0.0016, 0.3365, 0.5935], ["Si", 0.1673, 0.6672, 0.552], ["Si", 0.3333, 0.9992, 0.5518], ["Si", 0.1668, 0.1666, 0.5525], ["Si", 0.3341, 0.5007, 0.5523], ["Si", 0.5005, 0.8331, 0.5525], ["Si", 0.4991, 0.3324, 0.5517], ["Si", 0.6662, 0.666, 0.5525], ["Si", 0.8335, 0.0004, 0.5533], ["Si", 0.6664, 0.1662, 0.5518], ["Si", 0.8337, 0.5001, 0.5525], ["Si", 0.9998, 0.8341, 0.5525], ["Si", 0.0001, 0.3341, 0.5521], ["C", 0.1667, 0.5, 0.5382], ["C", 0.3333, 0.8333, 0.5382], ["C", 0.1667, 1.0, 0.5382], ["C", 0.3333, 0.3333, 0.5382], ["C", 0.5, 0.6667, 0.5382], ["C", 0.5, 0.1667, 0.5382], ["C", 0.6667, 0.5, 0.5382], ["C", 0.8333, 0.8333, 0.5382], ["C", 0.6667, 1.0, 0.5382], ["C", 0.8333, 0.3333, 0.5382], ["C", 0.0, 0.6667, 0.5382], ["C", 0.0, 0.1667, 0.5382], ["Si", 0.1667, 0.5, 0.4962], ["Si", 0.3333, 0.8333, 0.4962], ["Si", 0.1667, 1.0, 0.4962], ["Si", 0.3333, 0.3333, 0.4962], ["Si", 0.5, 0.6667, 0.4962], ["Si", 0.5, 0.1667, 0.4962], ["Si", 0.6667, 0.5, 0.4962], ["Si", 0.8333, 0.8333, 0.4962], ["Si", 0.6667, 1.0, 0.4962], ["Si", 0.8333, 0.3333, 0.4962], ["Si", 0.0, 0.6667, 0.4962], ["Si", 0.0, 0.1667, 0.4962], ["C", 0.1667, 0.6667, 0.4822], ["C", 0.3333, 0.0, 0.4822], ["C", 0.1667, 0.1667, 0.4822], ["C", 0.3333, 0.5, 0.4822], ["C", 0.5, 0.8333, 0.4822], ["C", 0.5, 0.3333, 0.4822], ["C", 0.6667, 0.6667, 0.4822], ["C", 0.8333, 0.0, 0.4822], ["C", 0.6667, 0.1667, 0.4822], ["C", 0.8333, 0.5, 0.4822], ["C", 0.0, 0.8333, 0.4822], ["C", 0.0, 0.3333, 0.4822], ["Si", 0.1667, 0.6667, 0.4404], ["Si", 0.3333, 0.0, 0.4404], ["Si", 0.1667, 0.1667, 0.4404], ["Si", 0.3333, 0.5, 0.4404], ["Si", 0.5, 0.8333, 0.4404], ["Si", 0.5, 0.3333, 0.4404], ["Si", 0.6667, 0.6667, 0.4404], ["Si", 0.8333, 0.0, 0.4404], ["Si", 0.6667, 0.1667, 0.4404], ["Si", 0.8333, 0.5, 0.4404], ["Si", 0.0, 0.8333, 0.4404], ["Si", 0.0, 0.3333, 0.4404], ["C", 1.0, 0.5, 0.4265], ["C", 0.1667, 0.8333, 0.4265], ["C", 0.0, 0.0, 0.4265], ["C", 0.1667, 0.3333, 0.4265], ["C", 0.3333, 0.6667, 0.4265], ["C", 0.3333, 0.1667, 0.4265], ["C", 0.5, 0.5, 0.4265], ["C", 0.6667, 0.8333, 0.4265], ["C", 0.5, 1.0, 0.4265], ["C", 0.6667, 0.3333, 0.4265], ["C", 0.8333, 0.6667, 0.4265], ["C", 0.8333, 0.1667, 0.4265], ["Si", 1.0, 0.5, 0.3845], ["Si", 0.1667, 0.8333, 0.3845], ["Si", 0.0, 0.0, 0.3845], ["Si", 0.1667, 0.3333, 0.3845], ["Si", 0.3333, 0.6667, 0.3845], ["Si", 0.3333, 0.1667, 0.3845], ["Si", 0.5, 0.5, 0.3845], ["Si", 0.6667, 0.8333, 0.3845], ["Si", 0.5, 1.0, 0.3845], ["Si", 0.6667, 0.3333, 0.3845], ["Si", 0.8333, 0.6667, 0.3845], ["Si", 0.8333, 0.1667, 0.3845], ["C", 0.1667, 0.6667, 0.3705], ["C", 0.3333, 0.0, 0.3705], ["C", 0.1667, 0.1667, 0.3705], ["C", 0.3333, 0.5, 0.3705], ["C", 0.5, 0.8333, 0.3705], ["C", 0.5, 0.3333, 0.3705], ["C", 0.6667, 0.6667, 0.3705], ["C", 0.8333, 0.0, 0.3705], ["C", 0.6667, 0.1667, 0.3705], ["C", 0.8333, 0.5, 0.3705], ["C", 0.0, 0.8333, 0.3705], ["C", 0.0, 0.3333, 0.3705], ["H", 0.1667, 0.6667, 0.3468], ["H", 0.3333, 0.0, 0.3468], ["H", 0.1667, 0.1667, 0.3468], ["H", 0.3333, 0.5, 0.3468], ["H", 0.5, 0.8333, 0.3468], ["H", 0.5, 0.3333, 0.3468], ["H", 0.6667, 0.6667, 0.3468], ["H", 0.8333, 0.0, 0.3468], ["H", 0.6667, 0.1667, 0.3468], ["H", 0.8333, 0.5, 0.3468], ["H", 0.0, 0.8333, 0.3468], ["H", 0.0, 0.3333, 0.3468], ["Si", 0.996, 0.4951, 0.9982], ["Si", 0.1636, 0.8322, 0.9987], ["Si", 0.0032, 0.003, 0.004], ["Si", 0.1647, 0.3321, 0.0008], ["Si", 0.3323, 0.6659, 0.9992], ["Si", 0.3298, 0.163, 0.0004], ["Si", 0.4973, 0.497, 0.9984], ["Si", 0.6659, 0.833, 0.9992], ["Si", 0.4963, 0.9953, 0.9995], ["Si", 0.6634, 0.3304, 0.0002], ["Si", 0.8335, 0.6751, 0.9982], ["Si", 0.8334, 0.1643, 0.0006], ["C", 0.1638, 0.6652, 0.012], ["C", 0.3303, 0.9966, 0.0134], ["C", 0.1689, 0.1702, 0.0155], ["C", 0.3318, 0.4995, 0.0135], ["C", 0.4986, 0.8314, 0.0136], ["C", 0.4988, 0.3315, 0.0139], ["C", 0.664, 0.6651, 0.0128], ["C", 0.832, 0.998, 0.0148], ["C", 0.6652, 0.1646, 0.013], ["C", 0.8314, 0.5018, 0.0115], ["C", 0.0012, 0.8338, 0.0146], ["C", 0.9989, 0.3328, 0.0142], ["Si", 0.1661, 0.6665, 0.055], ["Si", 0.3324, 0.9989, 0.0555], ["Si", 0.1677, 0.1681, 0.0566], ["Si", 0.3331, 0.4999, 0.0556], ["Si", 0.4996, 0.8326, 0.0555], ["Si", 0.4999, 0.3333, 0.0557], ["Si", 0.666, 0.666, 0.0551], ["Si", 0.8324, 0.9992, 0.0562], ["Si", 0.6662, 0.1661, 0.0555], ["Si", 0.8328, 0.5006, 0.0548], ["Si", 0.0003, 0.8328, 0.0561], ["Si", 0.0001, 0.3335, 0.0558], ["C", 0.1667, 0.5, 0.0697], ["C", 0.3333, 0.8333, 0.0697], ["C", 0.1667, 1.0, 0.0697], ["C", 0.3333, 0.3333, 0.0697], ["C", 0.5, 0.6667, 0.0697], ["C", 0.5, 0.1667, 0.0697], ["C", 0.6667, 0.5, 0.0697], ["C", 0.8333, 0.8333, 0.0697], ["C", 0.6667, 1.0, 0.0697], ["C", 0.8333, 0.3333, 0.0697], ["C", 0.0, 0.6667, 0.0697], ["C", 0.0, 0.1667, 0.0697], ["Si", 0.1667, 0.5, 0.1117], ["Si", 0.3333, 0.8333, 0.1117], ["Si", 0.1667, 1.0, 0.1117], ["Si", 0.3333, 0.3333, 0.1117], ["Si", 0.5, 0.6667, 0.1117], ["Si", 0.5, 0.1667, 0.1117], ["Si", 0.6667, 0.5, 0.1117], ["Si", 0.8333, 0.8333, 0.1117], ["Si", 0.6667, 1.0, 0.1117], ["Si", 0.8333, 0.3333, 0.1117], ["Si", 0.0, 0.6667, 0.1117], ["Si", 0.0, 0.1667, 0.1117], ["C", 0.1667, 0.6667, 0.1257], ["C", 0.3333, 0.0, 0.1257], ["C", 0.1667, 0.1667, 0.1257], ["C", 0.3333, 0.5, 0.1257], ["C", 0.5, 0.8333, 0.1257], ["C", 0.5, 0.3333, 0.1257], ["C", 0.6667, 0.6667, 0.1257], ["C", 0.8333, 0.0, 0.1257], ["C", 0.6667, 0.1667, 0.1257], ["C", 0.8333, 0.5, 0.1257], ["C", 0.0, 0.8333, 0.1257], ["C", 0.0, 0.3333, 0.1257], ["Si", 0.1667, 0.6667, 0.1676], ["Si", 0.3333, 0.0, 0.1676], ["Si", 0.1667, 0.1667, 0.1676], ["Si", 0.3333, 0.5, 0.1676], ["Si", 0.5, 0.8333, 0.1676], ["Si", 0.5, 0.3333, 0.1676], ["Si", 0.6667, 0.6667, 0.1676], ["Si", 0.8333, 0.0, 0.1676], ["Si", 0.6667, 0.1667, 0.1676], ["Si", 0.8333, 0.5, 0.1676], ["Si", 0.0, 0.8333, 0.1676], ["Si", 0.0, 0.3333, 0.1676], ["C", 1.0, 0.5, 0.1814], ["C", 0.1667, 0.8333, 0.1814], ["C", 0.0, 0.0, 0.1814], ["C", 0.1667, 0.3333, 0.1814], ["C", 0.3333, 0.6667, 0.1814], ["C", 0.3333, 0.1667, 0.1814], ["C", 0.5, 0.5, 0.1814], ["C", 0.6667, 0.8333, 0.1814], ["C", 0.5, 1.0, 0.1814], ["C", 0.6667, 0.3333, 0.1814], ["C", 0.8333, 0.6667, 0.1814], ["C", 0.8333, 0.1667, 0.1814], ["Si", 1.0, 0.5, 0.2234], ["Si", 0.1667, 0.8333, 0.2234], ["Si", 0.0, 0.0, 0.2234], ["Si", 0.1667, 0.3333, 0.2234], ["Si", 0.3333, 0.6667, 0.2234], ["Si", 0.3333, 0.1667, 0.2234], ["Si", 0.5, 0.5, 0.2234], ["Si", 0.6667, 0.8333, 0.2234], ["Si", 0.5, 1.0, 0.2234], ["Si", 0.6667, 0.3333, 0.2234], ["Si", 0.8333, 0.6667, 0.2234], ["Si", 0.8333, 0.1667, 0.2234], ["C", 0.1667, 0.6667, 0.2374], ["C", 0.3333, 0.0, 0.2374], ["C", 0.1667, 0.1667, 0.2374], ["C", 0.3333, 0.5, 0.2374], ["C", 0.5, 0.8333, 0.2374], ["C", 0.5, 0.3333, 0.2374], ["C", 0.6667, 0.6667, 0.2374], ["C", 0.8333, 0.0, 0.2374], ["C", 0.6667, 0.1667, 0.2374], ["C", 0.8333, 0.5, 0.2374], ["C", 0.0, 0.8333, 0.2374], ["C", 0.0, 0.3333, 0.2374], ["H", 0.1667, 0.6667, 0.2612], ["H", 0.3333, 0.0, 0.2612], ["H", 0.1667, 0.1667, 0.2612], ["H", 0.3333, 0.5, 0.2612], ["H", 0.5, 0.8333, 0.2612], ["H", 0.5, 0.3333, 0.2612], ["H", 0.6667, 0.6667, 0.2612], ["H", 0.8333, 0.0, 0.2612], ["H", 0.6667, 0.1667, 0.2612], ["H", 0.8333, 0.5, 0.2612], ["H", 0.0, 0.8333, 0.2612], ["H", 0.0, 0.3333, 0.2612], ["N", 0.4355, 0.1, 0.8015], ["O", 0.0846, 0.7757, 0.7481], ["Al", 0.5412, 0.0783, 0.7109], ["O", 0.9301, 0.63, 0.7973], ["Al", 0.9814, 0.4297, 0.9253], ["Al", 0.7345, 0.8411, 0.9283], ["N", 0.9214, 0.9854, 0.9195], ["O", 0.8155, 0.5042, 0.7428], ["N", 0.3499, 0.9154, 0.7016], ["O", 0.8349, 0.4247, 0.6869], ["Al", 0.8613, 0.0891, 0.7125], ["Al", 0.6593, 0.8927, 0.6808], ["N", 0.5571, 0.2452, 0.6959], ["Al", 0.3227, 0.8625, 0.8683], ["Al", 0.3605, 0.7412, 0.7085], ["O", 0.1604, 0.3283, 0.9624], ["Al", 0.1975, 0.1837, 0.7219], ["Al", 0.1641, 0.2898, 0.8323], ["O", 0.2519, 0.777, 0.7942], ["Al", 0.3255, 0.4969, 0.9476], ["Al", 0.1292, 0.0088, 0.8501], ["Al", 0.2422, 0.4969, 0.74], ["Al", 0.3345, 0.9679, 0.6613], ["N", 0.1576, 0.8433, 0.8466], ["N", 0.4757, 0.4764, 0.9605], ["Al", 0.9052, 0.6945, 0.7326], ["O", 0.753, 0.6944, 0.7504], ["N", 0.6566, 0.8009, 0.6471], ["O", 0.1718, 0.3028, 0.749], ["Al", 0.3772, 0.2096, 0.8247], ["Al", 0.1347, 0.2, 0.6677], ["O", 0.0258, 0.0223, 0.9679], ["O", 0.5153, 0.2687, 0.9124], ["Al", 0.1584, 0.7484, 0.9259], ["N", 0.121, 0.5835, 0.9073], ["O", 0.1449, 0.8311, 0.961], ["O", 0.3217, 0.6618, 0.6447], ["Al", 0.4634, 0.4835, 0.7859], ["Al", 0.0158, 0.2753, 0.7704], ["O", 0.3297, 0.8767, 0.9092], ["O", 0.0042, 0.7636, 0.9131], ["Al", 0.2336, 0.5514, 0.8848], ["N", 0.8373, 0.6771, 0.6475], ["Al", 0.1829, 0.5086, 0.6621], ["O", 0.8507, 0.718, 0.9629], ["O", 0.3108, 0.1367, 0.8628], ["O", 0.9863, 0.2659, 0.9137], ["O", 0.2159, 0.453, 0.851], ["O", 0.9267, 0.8842, 0.8332], ["O", 0.5791, 0.8964, 0.7785], ["O", 0.4058, 0.617, 0.8008], ["O", 0.3037, 0.2708, 0.6895], ["O", 0.306, 0.6907, 0.7469], ["O", 0.0267, 0.02, 0.6479], ["Al", 0.5913, 0.6491, 0.7268], ["Al", 0.9147, 0.0475, 0.833], ["Al", 0.4641, 0.3004, 0.668], ["O", 0.507, 0.4726, 0.6453], ["Al", 0.96, 0.8783, 0.6774], ["O", 0.638, 0.3155, 0.9627], ["Al", 0.6369, 0.9995, 0.8809], ["O", 0.3534, 0.7121, 0.8617], ["Al", 0.9576, 0.7314, 0.8333], ["O", 0.1899, 0.0604, 0.8123], ["O", 0.1126, 0.9916, 0.7038], ["O", 0.3432, 0.144, 0.6449], ["O", 0.9634, 0.7216, 0.6959], ["O", 0.817, 0.4332, 0.9125], ["Al", 0.7397, 0.5442, 0.7761], ["O", 0.987, 0.4791, 0.9624], ["O", 0.4331, 0.5307, 0.749], ["Al", 0.5384, 0.6479, 0.8952], ["O", 0.5298, 0.5848, 0.8579], ["N", 0.5828, 0.8363, 0.9053], ["O", 0.8218, 0.6082, 0.8597], ["N", 0.1636, 0.3466, 0.6453], ["Al", 0.9947, 0.8707, 0.9441], ["Al", 0.6853, 0.0781, 0.772], ["Al", 0.6534, 0.6367, 0.6615], ["O", 0.3386, 0.3503, 0.8135], ["Al", 0.4719, 0.3134, 0.9485], ["O", 0.6431, 0.3167, 0.643], ["N", 0.0717, 0.1432, 0.8589], ["O", 0.4858, 0.983, 0.9638], ["Al", 0.6733, 0.2693, 0.9271], ["N", 0.5064, 0.0326, 0.8603], ["O", 0.6668, 0.8402, 0.9633], ["Al", 0.2594, 0.9359, 0.8097], ["O", 0.0806, 0.4697, 0.7671], ["O", 0.6436, 0.5532, 0.6989], ["O", 0.0418, 0.189, 0.7013], ["Al", 0.2115, 0.9308, 0.7249], ["O", 0.5508, 0.3776, 0.7688], ["O", 0.4931, 0.9981, 0.6438], ["Al", 0.6982, 0.4184, 0.7107], ["N", 0.5729, 0.3147, 0.844], ["Al", 0.9875, 0.1519, 0.9466], ["Al", 0.925, 0.5886, 0.6669], ["Al", 0.0884, 0.6444, 0.7747], ["O", 0.7369, 0.1751, 0.8051], ["O", 0.3299, 0.1629, 0.9643], ["O", 0.2957, 0.1067, 0.7441], ["Al", 0.7243, 0.241, 0.6689], ["O", 0.8482, 0.1634, 0.9648], ["O", 0.6422, 0.5686, 0.806], ["O", 0.0276, 0.5273, 0.6454], ["O", 0.7999, 0.0513, 0.8625], ["Al", 0.4056, 0.7605, 0.78], ["O", 0.7027, 0.6652, 0.9095], ["O", 0.3573, 0.5241, 0.908], ["Al", 0.6413, 0.5102, 0.843], ["O", 0.8281, 0.2034, 0.6435], ["N", 0.7003, 0.0791, 0.6945], ["O", 0.8574, 0.1383, 0.7516], ["Al", 0.9524, 0.1154, 0.8896], ["O", 0.6455, 0.1028, 0.914], ["O", 0.8321, 0.9146, 0.6974], ["N", 0.5343, 0.7555, 0.7061], ["O", 0.3291, 0.6521, 0.9626], ["O", 0.5771, 0.125, 0.749], ["O", 0.014, 0.2054, 0.8065], ["Al", 0.4823, 0.1906, 0.8762], ["Al", 0.5941, 0.1589, 0.8262], ["Al", 0.8379, 0.6129, 0.9005], ["O", 0.1714, 0.8428, 0.6445], ["Al", 0.4987, 0.9207, 0.9299], ["O", 0.2178, 0.5476, 0.701], ["Al", 0.3889, 0.5975, 0.8386], ["Al", 0.4632, 0.185, 0.7649]]}, "definitions": "The barrier for holes is the channel's valence edge less the insulator's, and that for electrons is the insulator's conduction edge less the channel's. By our own rule, the glass's valence edge passes over one filled level for every 20 anions, which in oxides usually puts it 0.2 to 0.7 eV under the highest, and with nitrogen can put it further. Its conduction edge passes over up to as many empty levels that are spread over fewer than ten atoms.", "run_times": ["r²SCAN and HSE06 on the channel's crystal (8 atoms): 8 s on 16 vCPUs (Intel Xeon).", "melt, quench and vibrations of the glass with PET-MAD, 6 runs (130 atoms): 1,934 to 3,005 s each on 4 vCPUs (AMD EPYC).", "r²SCAN relaxation of the glass in the DFT code, 6 runs (130 atoms): 76 to 394 s each on 16 vCPUs (AMD EPYC, Intel Xeon).", "levels of the glass in the DFT code, once with HSE06 and twice with dielectric-dependent PBE0, 6 runs (130 atoms): 138 to 437 s each on 16 vCPUs (AMD EPYC, Intel Xeon).", "melt and quench of the insulator on the channel with PET-MAD, 10 runs (297 atoms): 1,316 to 2,734 s each on 16 vCPUs (AMD EPYC).", "r²SCAN relaxation of the stack in the DFT code, 10 runs (393 atoms): 137 to 563 s each on 16 vCPUs (AMD EPYC, Intel Xeon)."]}